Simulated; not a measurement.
{"formula": "Al(OH)3", "space_group": "P2_12_12_1", "property": "second-order optical susceptibility", "method": {"name": "r²SCAN perturbation theory to third order, for the electrons at low frequency with the ions held", "program": "The DFT code, with our own scripts for the figures over directions", "known_error": "In our tests on 17 crystals with gaps over 1.5 eV in r²SCAN, a main entry was typically 15% from the one measured with infrared light and at worst 3 times it, in NaNO₂, and small entries were far rougher."}, "notes": ["The response has local fields but no excitons, and keeps r²SCAN's own gap, which is about 6.7 eV on its k-mesh, though a mesh can miss the band edges.", "d is half of χ⁽²⁾, in Voigt's notation with x, y and z along a, b and c. Symmetry, and Kleinman's at low frequency, gives the entries that aren't listed, and all change sign in the inverted crystal.", "A powder's d is Kurtz and Perry's root mean square over orientations, which ignores phase matching. The largest d is a size, without its sign.", "Miller's ratio is the powder's d over the cube of the mean linear susceptibility.", "The groups that contain hydrogen are held in one orientation here. In a real crystal such groups often turn or are disordered, which can average their share of the effect away.", "The remaining notes are on the crystal's structure and ground state.", "The gap in r²SCAN is typically 20 to 30% too narrow, by our tests."], "structure": {"cell": {"a": 5.055, "b": 5.12, "c": 7.238}, "sites": [["Al", "4a", 0.2477, -0.0002, 0.4995], ["O", "4a", 0.07, 0.3163, 0.4373], ["O", "4a", 0.0826, 0.3194, 0.0569], ["O", "4a", 0.1352, 0.0357, 0.75], ["H", "4a", 0.0362, 0.1987, 0.7531], ["H", "4a", 0.0779, 0.3294, 0.3017], ["H", "4a", 0.2112, 0.4556, 0.0222]], "relaxed_in": "r²SCAN", "starting_structure": "a calculated one from the Materials Project"}, "values": {"powder_d_pm_per_V": 0.13, "largest_d_with_pump_and_harmonic_polarised_alike_pm_per_V": 0.18, "light_polarised_for_that_d": "at θ = 55° from z and φ = 45° from x", "d_pm_per_V": {"d14": -0.16}, "refractive_indices_for_light_polarised": {"along a": 1.63, "along b": 1.647, "along c": 1.654}, "miller_ratio_pm_per_V": 0.027}, "measured": ["Measured on Al(OH)3 (III): refractive index 1.583 (at 589 nm, possibly amorphous).", "Measured on Al(OH)3 (gibbsite, P21/c): refractive index 1.59 (at 589 nm).", "Measured on Al(OH)3 (gibbsite, P21/c): refractive index 1.566 (at 589 nm).", "Measured on Al(OH)3 (phase not stated): refractive index 1.58 (at 589.3 nm, 293 K).", "Measured on Al(OH)3 (phase not stated): refractive index 1.57 (powder)."], "ground_state": {"method": "r²SCAN", "program": "dft", "energy_above_hull_meV_per_atom": 0, "magnetic_order": "none"}, "run_times": {"this_property": ["r²SCAN DFPT Raman tensors and χ⁽²⁾ with their ground state (28 atoms, 3×3×3 k-mesh, 60-point k-mesh for the density and further k-points of its own for the field's response): 19 s on 16 vCPUs (AMD EPYC)."]}}